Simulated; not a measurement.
{"formula": "CuCr2O7·2H2O", "space_group": "P2_1/c", "property": "a calculation that gave no result", "of": {"calculation": "magnetocrystalline anisotropy", "settings": {"functional": "r2SCAN", "self-consistent": false}}, "method": {"name": "magnetocrystalline anisotropy, for the crystal as relaxed in r²SCAN+U+rVV10 (U = 3 eV on Cu and 1 eV on Cr)", "program": "dft"}, "notes": ["The remaining notes are on the crystal's structure and ground state.", "In our tests on ten oxides and oxychlorides of divalent Cu, the gap in r²SCAN with a U missed measured ones by 0.4 eV on average, and was from 1.0 too narrow to 0.4 too wide.", "r²SCAN+U+rVV10 can choose the wrong magnetic order, or give one to a crystal that really has none."], "caution": "The crystal's structure or ground state is in some doubt; see the notes after the results.", "structure": {"cell": {"a": 7.239, "b": 7.487, "c": 13.075, "beta": 106.37}, "sites": [["Cu", "4e", 0.1746, 0.1345, 0.3811], ["Cr", "4e", 0.2931, 0.5134, 0.2816], ["Cr", "4e", 0.3212, 0.7467, 0.4874], ["O", "4e", 0.1516, 0.1226, 0.8248], ["O", "4e", 0.1492, 0.6077, 0.9311], ["O", "4e", 0.1614, 0.6316, 0.1868], ["O", "4e", 0.1756, 0.2215, 0.5216], ["O", "4e", 0.1942, 0.0456, 0.2438], ["O", "4e", 0.2287, 0.591, 0.5396], ["O", "4e", 0.4102, 0.6514, 0.389], ["O", "4e", 0.4529, 0.0916, 0.7445], ["O", "4e", 0.4989, 0.6614, 0.0716], ["H", "4e", 0.0642, 0.1812, 0.5444], ["H", "4e", 0.0937, 0.5423, 0.7128], ["H", "4e", 0.1864, 0.1491, 0.0315], ["H", "4e", 0.3187, -0.0102, 0.2476]], "relaxed_in": "r²SCAN+U+rVV10 (U = 3 eV on Cu and 1 eV on Cr)", "starting_structure": "a measured one from the Crystallography Open Database"}, "ground_state": {"method": "r²SCAN+U+rVV10", "program": "dft", "energy_above_hull_meV_per_atom": 12, "magnetic_order": "ferromagnetic", "kind_of_order_is_decided_in_this_method": false}, "notes_on_the_results": {"notes": ["The anisotropy is not settled, since second variation couldn't be solved, and self-consistent runs alone aren't made for an order of so low a symmetry. The finest k-mesh has 18 points, with a smearing of 0.05 eV.", "The remaining notes are on the crystal's structure and ground state.", "Its volume ends 6% smaller than in the measured structure from which it began. The calculation leaves out thermal and zero-point expansion.", "The magnetic order is undecided, since the lowest states are too close to rank with confidence."]}, "run_times": {"this_calculation": ["r²SCAN single point with force-theorem magnetic anisotropy, stopped by an error (64 atoms, 18 k-points, spin-polarised): 2.1 min on 16 vCPUs (AMD EPYC).", "r²SCAN single point (64 atoms, 18 k-points, spin-polarised): 58 s on 16 vCPUs (AMD EPYC).", "pymatgen, Ewald sums of magnetic dipoles: 2 s on 4 vCPUs (AMD EPYC).", "Together these used 50 vCPU-minutes."]}}